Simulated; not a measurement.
{"formula": "Ca2Bi2O7", "space_group": "Imma", "property": "electronic permittivity and Born charges", "method": {"name": "HSE06 perturbation theory, with the ions held, on the structure from r²SCAN", "program": "dft", "known_error": "In our tests of HSE06 on 19 crystals without moments, the electronic permittivity was typically 2% from the measured one, and at worst 35% too low."}, "notes": ["The indices and the reflectance, at normal incidence, hold well below the gap and above the vibrations, and the polarisability is by Clausius and Mossotti's relation. A single permittivity is a mean over directions, and the single index and the reflectance follow from the mean electronic permittivity. The principal indices are listed lowest first, and the birefringence is their spread.", "Tensors have x along a and y in the plane of a and b, and a Born tensor is that of the atom at its site's listed position, with a row for each direction of the field. An element's sites are numbered in the structure's order.", "The values leave out spin–orbit coupling."], "caution": "Some of these results are doubtful; see the notes after them.", "structure": {"cell": {"a": 7.655, "b": 10.629, "c": 7.642}, "sites": [["Ca", "4a", 0, 0, 0], ["Ca", "4c", 0.25, 0.25, 0.25], ["Bi", "4b", 0, 0, 0.5], ["Bi", "4d", 0.25, 0.25, 0.75], ["O", "4e", 0, 0.25, 0.8531], ["O", "8h", 0, 0.0971, 0.2641], ["O", "16j", 0.2177, 0.1182, 0.5525]], "relaxed_in": "r²SCAN", "starting_structure": "a guess, made by putting other elements into another crystal's structure, and relaxing or resizing it with learned potentials"}, "values": {"electronic_permittivity": 4.4, "refractive_index": 2.1, "principal_refractive_indices": [2.058, 2.113, 2.12], "birefringence": 0.062, "reflectance_below_the_gap": 0.125, "electronic_polarisability_Å3_per_formula_unit": 19.7, "electronic_permittivity_tensor": [[4.49, 0, 0], [0, 4.47, 0], [0, 0, 4.23]], "born_charges_e": [{"site": "Ca1", "mean": 2.59, "tensor": [[2.69, 0, 0], [0, 2.11, -0.18], [0, 0.18, 2.97]]}, {"site": "Ca2", "mean": 2.56, "tensor": [[2.39, 0, -0.34], [0, 2.69, 0], [-0.82, 0, 2.58]]}, {"site": "Bi1", "mean": 4.88, "tensor": [[5.31, 0, 0], [0, 5.32, 0.27], [0, 1.11, 4.02]]}, {"site": "Bi2", "mean": 5.26, "tensor": [[5.65, 0, 0.6], [0, 5.27, 0], [0.1, 0, 4.86]]}, {"site": "O1", "mean": -2.34, "tensor": [[-3.71, 0, 0], [0, -1.68, 0], [0, 0, -1.63]]}, {"site": "O2", "mean": -2.05, "tensor": [[-1.75, 0, 0], [0, -1.93, 0.12], [0, 0.09, -2.47]]}, {"site": "O3", "mean": -2.21, "tensor": [[-2.21, -0.55, -0.31], [-0.65, -2.47, -0.69], [-0.29, -0.7, -1.97]]}]}, "ground_state": {"method": "r²SCAN", "program": "dft", "energy_above_hull_meV_per_atom": 0, "magnetic_order": "none"}, "notes_on_the_results": {"notes": ["Where the gap without exact exchange is narrow or closed, as it is here, HSE06's electronic permittivity can be far off. In our test on PbS, as HSE06 relaxed it, it was 24% too low.", "The structure's stability wasn't tested in HSE06. In r²SCAN a vibration at Γ is imaginary, at 75i cm⁻¹.", "The remaining notes are on the crystal's structure and ground state.", "At its size, the gap in r²SCAN is typically 20 to 40% too narrow, by our tests, and can be under half the real one."]}, "run_times": {"this_property": ["HSE06 single point (22 atoms, 3×3×3 k-mesh): 20 s on 16 vCPUs (AMD EPYC).", "HSE06 DFPT permittivity and Born charges with their ground state (22 atoms, 3×3×3 k-mesh, 6×6×6 k-mesh for the field's response in a reduced basis, 2×2×2 k-mesh for the exact exchange in that response): 47 min on 32 vCPUs (AMD EPYC).", "Together these used 25 vCPU-hours."]}}